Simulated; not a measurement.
{"formula": "AgAu3Al2", "space_group": "C2/m", "property": "plasma frequency and Fermi velocity", "method": {"name": "r²SCAN", "program": "The DFT code and BoltzTraP2 26.3.1", "known_error": "In our tests on 28 metals, its plasma frequencies missed the measured ones by 13% in the median and were mostly too high, most of all in the magnets Fe and FeSn, at 1.7 and 2.6 times the measured."}, "notes": ["BoltzTraP2 interpolated the bands from 2101 irreducible k-points. The sums over the Fermi surface are at 300 K, without spin–orbit coupling. The plasma frequency is Drude's, unscreened. All electrons are taken to have one mean free path λ, which isn't calculated. Correlations that make electrons heavier are left out."], "values": {"plasma_frequency_eV": 5.49, "rms_fermi_velocity_1e5_m_per_s": 8.44, "resistivity_times_mean_free_path_1e-16_ohm_m2": 14.6, "lowest_plasma_frequency_eV": 5.21, "highest_plasma_frequency_eV": 5.74, "resistivity_times_mean_free_path_along_best_axis_1e-16_ohm_m2": 13.5, "resistivity_times_mean_free_path_along_worst_axis_1e-16_ohm_m2": 15.9}, "structure": {"cell": {"a": 12.004, "b": 4.955, "c": 7.504, "beta": 113.41}, "sites": [["Ag", "4i", 0.1258, 0, 0.1256], ["Au", "4i", 0.0417, 0, 0.7104], ["Au", "4i", 0.3032, 0, 0.9418], ["Au", "4i", 0.3661, 0, 0.413], ["Al", "4i", 0.1961, 0, 0.5421], ["Al", "4i", 0.4753, 0, 0.7934]], "relaxed_in": "r²SCAN", "starting_structure": "a calculated one from the Alexandria database"}, "ground_state": {"method": "r²SCAN", "program": "dft", "energy_above_hull_meV_per_atom": 72, "magnetic_order": "none"}, "notes_on_the_results": {"notes": ["The plasma frequency is 5.74 eV along b, 5.52 at 13° from the normal to the bc plane and 5.21 at 13° from c, with a root mean square of 5.49. On their own k-mesh, these sums have 0.28 states per eV and atom at the Fermi level.", "The resistivity times λ is 13.5 × 10⁻¹⁶ Ω m² along b, 14.7 at 3° from the normal to the bc plane and 15.9 at 3° from c, with a harmonic mean of 14.6."]}, "run_times": {"this_property": ["r²SCAN single point with band energies, 9 runs (12 atoms, 240 k-points): from 13 s (bands at 320 k-points) to 44 s (bands at 700 k-points) on 16 vCPUs, summing to 3.2 min.", "BoltzTraP2, band interpolation and Boltzmann transport, 4 runs (12 atoms, 5 bands): from 8 s (109 irreducible k-points) to 22 s (2,101 irreducible k-points) on 4 vCPUs (Intel Xeon), summing to 50 s.", "Together these used 55 vCPU-minutes."]}}